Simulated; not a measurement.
{"material": "amorphous SiO₂/largely crystalline HfO₂ with an oxide layer of 75% Ac and 25% Pm", "family": "dipole layers between amorphous silica and largely crystalline hafnia", "design": {"dopant": "Ac", "codopant": "Pm", "share": 25}, "added_cations_1e14_per_cm2": {"Ac": 5.44, "Pm": 1.81}, "method": "Learned potentials made this structure. NEP89 quenched the two films, and PET-MAD relaxed them, and then, with every mass set to 25 u, melted the middle of the stack at 5000 K, held it at 3200 K for 4.5 ps, cooled it to 1400 K in 9 ps and then to 100 K, and relaxed it. r²SCAN in our DFT code at 500 eV (PAW, Γ point, dipole correction) then relaxed it for up to 12 steps, towards 0.12 eV/Å. Atoms tagged 0 stayed where the potentials put them, and those tagged 2 moved as one body. The undoped stacks' and crystalline oxides' values were calculated beforehand in our DFT code, with the same PAW files. A threshold shift is the vacuum step of a blank, which is the same stack with a layer of HfO₂, less this stack's. The learned potential is poor for open 4f shells, so it melted La in place of Pm, and only the DFT relaxation tells the two apart. There Pm is trivalent, with its 4f electrons held in the core, so their levels are left out of the gap.", "check_against_measurements": "This method missed its check: for six elements, differences between mean shifts were 0.32 V off, where 0.25 was allowed and predicting no change gives 0.44. That supports a large change's direction, and not its size. The other quantities are unchecked. No measured shift was compared for Ac. No measured shift was compared for Pm.", "limits": "There is no silicon channel, gate metal or fixed charge, and the layer was put at the interface by hand. The potentials have no explicit long-range electrostatics. PET-MAD's energies favour large dipoles more than r²SCAN's do, so it probably exaggerates differences between layers. The slab's free faces can set its gap. The melt's height is fixed by an assumed volume for each oxide, which the added thickness mostly repeats.", "note": "This is one small glass. Its step scatters from glass to glass by 0.6 to 1.2 V, depending on the layer, so only the mean of many is a prediction. A state's shares are as our DFT code divides it among the atoms, and another division would give other shares.", "caution": "Some of these results are doubtful; see the notes after them.", "zero_of_the_shifts": "The blank only adds HfO₂ to HfO₂, which should shift nothing, yet its vacuum step lies 0.26 ± 0.05 V from that of the stack with no layer, for an unknown cause. So the zero of these shifts is unsure by about that much, and those from the blank were mostly more negative than the measured ones.", "threshold_shift_of_all_cells_V": {"mean": -0.536, "standard_error": 0.059, "cells": 127, "mean_from_the_stack_with_no_layer": -0.267}, "r2SCAN": {"vacuum_step_hafnia_less_silica_eV": -1.045, "slab_gap_eV": 3.876, "highest_filled_state_shares": {"O": 0.94, "Si": 0.02, "Hf": 0.01, "Ac": 0.02, "Pm": 0.0}, "lowest_empty_state_shares": {"O": 0.46, "Si": 0.0, "Hf": 0.45, "Ac": 0.0, "Pm": 0.09}, "threshold_shift_V": -0.526, "largest_force_left_eV_per_angstrom": 0.262, "dopants": {"Ac": {"effective_coordination_number": 5.16, "oxygen_bond_angstrom": 2.502, "share_of_its_oxygens_on_Si": 0.46, "share_of_its_oxygens_on_Hf": 0.5}, "Pm": {"effective_coordination_number": 4.32, "oxygen_bond_angstrom": 2.345, "share_of_its_oxygens_on_Si": 0.2, "share_of_its_oxygens_on_Hf": 0.8}}, "Si_O_Si_bridges": 42, "oxygens_on_one_Si": 12, "O_O_bonds": 0}, "structure_from_the_learned_potentials": {"cell_angstrom": [10.5, 10.5, 30.0], "elements": "O Si Si O O Si Si O O Si O O O O O O Si Si O O O O O Si O O O O O Si O O Si Si Si O O O O O Si O Si O O Si O Si O O O O O O Si Si Si O Si O Si O O O O O Si Si Si O O O O O O O Hf O O Hf Hf O Hf O Hf O O Hf O O O Hf O O Hf O Hf O O Hf O O O O Hf O O O Hf Hf O O O Hf O Hf O Hf O O O Hf O Hf O Hf O O O Hf O O Hf O O Hf O Hf O O O Hf O O Ac Pm Pm O Ac O O Ac Ac Ac Ac O O O O O O O O O", "tags": "01110110100100100000110011110000010110001101001101000110001101001101100012212112121121211212222111121122221221122221211121122112121112212211212211111111111111111111", "positions_angstrom": [[3.617, 1.126, 7.53], [8.32, 8.116, 11.775], [6.95, 0.388, 11.286], [8.091, 1.133, 10.409], [2.63, 7.328, 5.703], [7.416, 3.881, 11.338], [4.052, 0.242, 10.721], [6.095, 4.151, 5.94], [9.871, 0.927, 13.284], [1.507, 3.139, 6.326], [9.418, 0.23, 6.157], [1.63, 8.01, 10.134], [2.141, 4.634, 6.087], [0.182, 6.115, 6.149], [6.224, 3.213, 10.409], [10.441, 2.784, 5.994], [6.279, 2.517, 6.131], [1.749, 6.162, 6.479], [7.219, 9.412, 7.009], [8.988, 1.961, 8.08], [3.908, 9.158, 10.312], [8.161, 6.917, 10.726], [2.459, 2.173, 5.429], [8.832, 9.543, 7.11], [3.593, 0.374, 12.263], [5.4, 7.268, 11.433], [6.624, 9.37, 16.037], [5.154, 6.639, 13.933], [9.32, 8.074, 6.714], [2.61, 7.685, 8.799], [4.846, 8.746, 6.47], [6.202, 2.205, 7.73], [6.778, 5.261, 6.931], [9.178, 2.397, 13.572], [9.443, 6.507, 7.085], [0.171, 1.254, 10.081], [5.482, 9.046, 18.383], [1.699, 2.822, 7.921], [9.465, 6.393, 8.717], [7.808, 2.2, 5.679], [0.814, 7.523, 11.459], [6.58, 5.017, 12.226], [3.26, 8.761, 6.247], [0.137, 6.05, 11.088], [5.09, 1.649, 5.414], [9.194, 1.832, 6.455], [3.087, 1.394, 9.971], [6.158, 6.531, 12.715], [9.324, 9.931, 8.608], [8.659, 4.411, 10.452], [3.969, 6.852, 9.113], [2.619, 8.9, 7.724], [6.53, 4.688, 8.431], [1.635, 7.409, 12.83], [6.585, 8.452, 17.389], [3.077, 2.262, 8.557], [6.088, 8.315, 7.376], [6.265, 6.781, 6.886], [9.272, 5.881, 10.201], [7.473, 9.353, 11.272], [3.602, 1.123, 5.899], [5.586, 0.577, 10.379], [8.343, 5.433, 6.586], [1.749, 6.509, 8.087], [6.345, 6.926, 16.929], [9.936, 8.424, 11.962], [5.746, 3.326, 8.808], [9.316, 0.937, 9.325], [4.887, 7.859, 10.045], [5.972, 8.356, 9.009], [3.092, 10.142, 5.396], [4.138, 3.494, 8.657], [4.862, 0.925, 15.053], [0.18, 8.019, 22.58], [0.229, 9.77, 24.535], [7.257, 9.758, 20.925], [1.595, 9.769, 23.06], [3.773, 5.164, 16.886], [8.528, 2.451, 15.011], [6.844, 2.762, 23.078], [8.2, 7.915, 20.434], [5.432, 1.017, 22.59], [5.089, 2.417, 19.306], [2.487, 10.009, 15.225], [9.435, 4.513, 24.17], [6.03, 3.72, 15.47], [8.287, 9.766, 24.6], [7.732, 4.7, 19.752], [3.707, 1.115, 19.969], [7.955, 4.512, 22.792], [3.537, 3.788, 19.285], [6.843, 6.263, 23.078], [3.03, 9.767, 24.594], [8.289, 6.266, 24.6], [1.594, 2.768, 23.057], [1.923, 9.769, 20.955], [1.391, 8.002, 20.005], [5.986, 4.323, 18.69], [9.221, 6.005, 20.389], [6.847, 9.764, 23.074], [1.987, 1.851, 17.904], [1.452, 9.771, 18.541], [5.473, 2.762, 24.551], [5.428, 4.512, 22.592], [1.593, 6.269, 23.06], [2.71, 8.019, 22.776], [9.902, 8.766, 20.244], [7.958, 8.014, 22.787], [9.434, 8.015, 24.17], [10.189, 5.928, 17.183], [0.354, 7.498, 18.259], [5.429, 8.008, 22.591], [8.288, 2.762, 24.604], [9.436, 1.016, 24.169], [5.474, 6.26, 24.551], [3.207, 1.075, 16.304], [0.178, 4.517, 22.579], [1.635, 1.021, 19.756], [1.331, 2.768, 20.858], [9.604, 10.114, 16.396], [0.231, 2.768, 24.536], [0.262, 4.479, 20.482], [3.347, 7.57, 19.753], [4.177, 4.516, 24.172], [5.473, 9.764, 24.541], [2.346, 3.868, 17.426], [0.947, 4.709, 16.172], [2.712, 1.016, 22.774], [6.692, 2.828, 20.874], [4.177, 8.015, 24.172], [1.554, 6.119, 20.944], [6.706, 6.324, 20.763], [8.21, 1.313, 20.396], [2.708, 4.521, 22.776], [0.23, 6.266, 24.537], [9.991, 9.52, 18.201], [0.183, 1.022, 22.578], [4.178, 1.015, 24.171], [0.89, 4.749, 18.615], [9.105, 3.26, 20.231], [7.96, 1.015, 22.784], [5.705, 5.076, 16.808], [3.031, 2.767, 24.587], [3.031, 6.269, 24.592], [4.881, 9.318, 14.05], [4.089, 5.553, 20.532], [0.238, 9.13, 14.68], [6.436, 0.646, 12.801], [1.316, 1.718, 12.01], [2.777, 2.802, 15.559], [2.87, 3.523, 12.737], [1.54, 5.063, 13.905], [7.106, 1.262, 16.379], [4.612, 9.462, 20.447], [5.013, 2.819, 13.518], [7.947, 2.88, 12.487], [7.485, 7.501, 13.061], [7.014, 1.333, 18.872], [10.25, 7.077, 15.533], [10.409, 3.449, 13.236], [8.01, 8.439, 18.377], [8.466, 5.11, 17.907], [4.785, 1.802, 17.485], [9.876, 0.762, 19.366]]}, "structure_after_r2SCAN": {"cell_angstrom": [10.5, 10.5, 30.0], "elements": "O Si Si O O Si Si O O Si O O O O O O Si Si O O O O O Si O O O O O Si O O Si Si Si O O O O O Si O Si O O Si O Si O O O O O O Si Si Si O Si O Si O O O O O Si Si Si O O O O O O O Hf O O Hf Hf O Hf O Hf O O Hf O O O Hf O O Hf O Hf O O Hf O O O O Hf O O O Hf Hf O O O Hf O Hf O Hf O O O Hf O Hf O Hf O O O Hf O O Hf O O Hf O Hf O O O Hf O O Ac Pm Pm O Ac O O Ac Ac Ac Ac O O O O O O O O O", "tags": "01110110100100100000110011110000010110001101001101000110001101001101100012212112121121211212222111121122221221122221211121122112121112212211212211111111111111111111", "positions_angstrom": [[3.617, 1.126, 7.53], [8.233, 8.152, 11.708], [6.893, 0.418, 11.223], [8.071, 1.124, 10.369], [2.63, 7.328, 5.703], [7.415, 3.915, 11.288], [4.03, 0.243, 10.617], [6.095, 4.151, 5.94], [9.724, 0.986, 13.193], [1.507, 3.139, 6.326], [9.418, 0.23, 6.157], [1.566, 8.089, 10.043], [2.141, 4.634, 6.087], [0.182, 6.115, 6.149], [6.214, 3.208, 10.391], [10.441, 2.784, 5.994], [6.279, 2.517, 6.131], [1.749, 6.162, 6.479], [7.219, 9.412, 7.009], [8.988, 1.961, 8.08], [3.888, 9.145, 10.276], [8.109, 6.958, 10.651], [2.459, 2.173, 5.429], [8.832, 9.543, 7.11], [3.579, 0.421, 12.143], [5.285, 7.307, 11.517], [6.325, 9.476, 15.462], [5.244, 6.423, 14.012], [9.32, 8.074, 6.714], [2.61, 7.685, 8.799], [4.846, 8.746, 6.47], [6.202, 2.205, 7.73], [6.778, 5.261, 6.931], [9.132, 2.5, 13.49], [9.443, 6.507, 7.085], [0.18, 1.233, 10.044], [5.037, 9.705, 17.697], [1.699, 2.822, 7.921], [9.465, 6.393, 8.717], [7.808, 2.2, 5.679], [0.759, 7.692, 11.392], [6.565, 5.074, 12.09], [3.26, 8.761, 6.247], [0.101, 6.178, 11.12], [5.09, 1.649, 5.414], [9.194, 1.832, 6.455], [3.042, 1.371, 9.918], [6.164, 6.524, 12.712], [9.324, 9.931, 8.608], [8.671, 4.444, 10.423], [3.969, 6.852, 9.113], [2.619, 8.9, 7.724], [6.53, 4.688, 8.431], [1.642, 7.727, 12.712], [6.133, 8.792, 16.927], [3.077, 2.262, 8.557], [6.088, 8.315, 7.376], [6.265, 6.781, 6.886], [9.259, 5.925, 10.207], [7.347, 9.359, 11.219], [3.602, 1.123, 5.899], [5.554, 0.587, 10.253], [8.343, 5.433, 6.586], [1.749, 6.509, 8.087], [5.68, 7.26, 16.756], [9.84, 8.548, 11.847], [5.746, 3.326, 8.808], [9.317, 0.932, 9.32], [4.886, 7.856, 10.055], [5.972, 8.356, 9.009], [3.092, 10.142, 5.396], [4.138, 3.494, 8.657], [4.432, 1.041, 14.766], [-0.271, 8.459, 22.012], [-0.223, 10.211, 23.967], [6.824, 10.194, 20.374], [1.143, 10.209, 22.492], [3.298, 5.352, 15.988], [8.523, 2.65, 14.932], [6.392, 3.202, 22.511], [7.786, 8.309, 19.917], [4.981, 1.457, 22.022], [4.645, 2.91, 18.737], [2.026, 10.254, 14.788], [8.984, 4.953, 23.603], [5.782, 3.805, 15.063], [7.836, 10.206, 24.033], [7.27, 5.127, 19.102], [3.244, 1.6, 19.45], [7.503, 4.952, 22.224], [3.099, 4.313, 18.757], [6.392, 6.703, 22.51], [2.579, 10.207, 24.027], [7.838, 6.706, 24.032], [1.143, 3.208, 22.49], [1.501, 10.161, 20.396], [1.03, 8.384, 19.387], [5.525, 4.758, 18.056], [8.751, 6.403, 19.844], [6.395, 10.204, 22.506], [1.479, 2.229, 17.435], [1.046, 10.182, 17.997], [5.022, 3.202, 23.983], [4.976, 4.952, 22.024], [1.142, 6.709, 22.492], [2.258, 8.459, 22.208], [9.511, 9.083, 19.699], [7.506, 8.454, 22.219], [8.982, 8.455, 23.602], [9.824, 6.261, 16.606], [-0.018, 7.891, 17.676], [4.978, 8.448, 22.024], [7.837, 3.202, 24.036], [8.984, 1.456, 23.601], [5.023, 6.701, 23.983], [2.73, 1.352, 15.875], [-0.274, 4.958, 22.011], [1.192, 1.432, 19.273], [0.869, 3.203, 20.319], [9.146, 10.334, 15.902], [-0.221, 3.208, 23.968], [-0.193, 4.915, 19.905], [2.998, 7.958, 19.184], [3.725, 4.956, 23.605], [5.021, 10.205, 23.974], [1.932, 4.17, 16.934], [0.49, 4.895, 15.708], [2.26, 1.457, 22.206], [6.253, 3.284, 20.332], [3.725, 8.455, 23.605], [1.127, 6.555, 20.39], [6.224, 6.741, 20.196], [7.739, 1.757, 19.826], [2.256, 4.961, 22.209], [-0.222, 6.706, 23.969], [9.576, 9.887, 17.708], [-0.269, 1.462, 22.011], [3.726, 1.455, 23.603], [0.554, 5.204, 18.106], [8.655, 3.686, 19.583], [7.509, 1.455, 22.216], [5.243, 5.428, 16.008], [2.58, 3.208, 24.019], [2.58, 6.709, 24.024], [4.372, 9.367, 13.92], [3.76, 6.01, 19.968], [-0.086, 9.417, 14.304], [6.354, 0.728, 12.701], [1.302, 1.727, 12.017], [2.256, 2.968, 14.998], [2.78, 3.649, 12.279], [1.473, 5.189, 13.58], [6.759, 1.474, 15.886], [4.205, 9.938, 19.846], [4.854, 2.834, 13.077], [7.865, 2.91, 12.431], [7.466, 7.493, 13.001], [6.514, 1.77, 18.34], [9.911, 7.318, 14.976], [10.337, 3.494, 13.001], [7.535, 8.821, 17.911], [8.075, 5.549, 17.329], [4.189, 2.339, 16.976], [9.396, 1.122, 18.862]]}, "notes_on_the_results": {"known_limit": "Where our DFT code holds a lanthanide's 4f shell in the core, it uses pslibrary's PAW files with an added f projector. That projector was set by agreement with VASP, so a repeat in VASP isn't wholly independent. "}, "run_times": ["melt and quench of 2 cells with the learned potential PET-MAD, 64 runs (164 atoms): 2,032 to 6,404 s each on 4 vCPUs (AMD EPYC, Intel Xeon).", "r²SCAN relaxation in our DFT code, 127 runs (164 atoms): 385 to 2,608 s each on 16 vCPUs (AMD EPYC, Intel Xeon).", "HSE06 single point in our DFT code, 4 runs (164 atoms): 927 to 1,540 s each on 16 vCPUs (AMD EPYC)."]}